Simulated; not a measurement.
{"series": "recombinative desorption, as the crystal changes (reaction: H* + H* → H₂(g); face: (001)-2×1; cover of the other sites: H; site: the two atoms of one dimer)", "what_changes": "the crystal", "about": "These values are gathered from the members' own records, and the series may have further members that aren't given here. A pair of members is compared in the methods that have both. The methods disagree on it if two put it in opposite orders, each by more than any stated margin, and it's otherwise too close to tell if one is within that margin. Signs are counted likewise. A percentage is null where the mean size is within the margin. Agreement between methods doesn't show that they're right.", "quantities": [{"quantity": "the barrier from the lowest earlier minimum on the surface to the saddle, in eV", "methods_and_checks": [{"for": ["3C-SiC, at the two atoms of one dimer (Si–H and Si–H)"], "about": "Plane-wave PAW DFT on slabs in the DFT code, with no zero-point terms. A learned potential proposed the structures, r²SCAN+rVV10 converged them, and any other method is a single point on those. This sort of step missed our check against measurements. Against 6 measured barriers to the desorption of H₂ from Si, Ge and diamond, and of HCl and HBr from Ge, with zero-point terms added and the lowest of our mechanisms for each, r²SCAN+rVV10 was off by 0.33 eV on average (15% of their mean size), and too high in 4. On the same structures the error was 0.34 eV (15%) in HSE06-D3(BJ), 0.43 eV (19%) in rev-vdW-DF2, 0.49 eV (21%) in RPBE. Of 8 differences over 0.3 eV between those cases, r²SCAN+rVV10 had the right sign in 8, and was off by 0.63 eV (39%) on average. Most of the references rest on desorption peaks with an assumed prefactor, and are uncertain by about 15%. The largest misses, on diamond, are each for one mechanism. RPBE has no dispersion term, so can put a state that dispersion binds, as it does a large adsorbed molecule, far too high. The methods' agreement is therefore also counted without it."}, {"for": ["Ge, at the two atoms of one dimer (Ge–H and Ge–H)", "Si, at the two atoms of one dimer (Si–H and Si–H)", "Si₀.₂₅Ge₀.₇₅, at the two atoms of one dimer (Si–H and Si–H)", "Si₀.₅Ge₀.₅, at the two atoms of one dimer (Si–H and Si–H)", "Si₀.₇₅Ge₀.₂₅, at the two atoms of one dimer (Si–H and Si–H)", "diamond, at the two atoms of one dimer (C–H and C–H)"], "about": "Plane-wave PAW DFT on slabs in the DFT code, with no zero-point terms. A learned potential proposed the structures, r²SCAN+rVV10 converged them, and any other method is a single point on those. This sort of step missed our check against measurements. Against 6 measured barriers to the desorption of H₂ from Si, Ge and diamond, and of HCl and HBr from Ge, with zero-point terms added and the lowest of our mechanisms for each, r²SCAN+rVV10 was off by 0.33 eV on average (15% of their mean size), and too high in 4. On the same structures the error was 0.34 eV (15%) in HSE06-D3(BJ), 0.43 eV (19%) in rev-vdW-DF2, 0.49 eV (21%) in RPBE. Of 8 differences over 0.3 eV between those cases, r²SCAN+rVV10 had the right sign in 8, and was off by 0.63 eV (39%) on average. Most of the references rest on desorption peaks with an assumed prefactor, and are uncertain by about 15%. The largest misses, on diamond, are each for one mechanism. RPBE has no dispersion term, so can put a state that dispersion binds, as it does a large adsorbed molecule, far too high. The methods' agreement is therefore also counted without it. A value “on a cluster” is a hybrid's on the slab, corrected to the named method on a cluster that is cut from it, and so isn't independent of that hybrid's."}], "members": [{"member": "3C-SiC, at the two atoms of one dimer (Si–H and Si–H)", "note": "Its own record lists a doubt.", "r²SCAN+rVV10": 3.51, "HSE06-D3(BJ)": 3.58, "rev-vdW-DF2": 3.31, "RPBE": 3.32}, {"member": "Ge, at the two atoms of one dimer (Ge–H and Ge–H)", "r²SCAN+rVV10": 2.14, "HSE06-D3(BJ)": 2.2, "rev-vdW-DF2": 1.83, "RPBE": 1.91, "ωB97M-V on a cluster": 2.53}, {"member": "Si, at the two atoms of one dimer (Si–H and Si–H)", "r²SCAN+rVV10": 2.69, "CCSD(T) on a cluster": 2.88, "HSE06-D3(BJ)": 2.65, "rev-vdW-DF2": 2.52, "RPBE": 2.54, "ωB97M-V on a cluster": 2.86}, {"member": "Si₀.₂₅Ge₀.₇₅, at the two atoms of one dimer (Si–H and Si–H)", "r²SCAN+rVV10": 2.64, "HSE06-D3(BJ)": 2.61, "rev-vdW-DF2": 2.43, "RPBE": 2.45, "ωB97M-V on a cluster": 2.84}, {"member": "Si₀.₅Ge₀.₅, at the two atoms of one dimer (Si–H and Si–H)", "r²SCAN+rVV10": 2.66, "CCSD(T) on a cluster": 2.91, "HSE06-D3(BJ)": 2.62, "rev-vdW-DF2": 2.47, "RPBE": 2.49, "ωB97M-V": 2.91}, {"member": "Si₀.₇₅Ge₀.₂₅, at the two atoms of one dimer (Si–H and Si–H)", "r²SCAN+rVV10": 2.68, "CCSD(T) on a cluster": 2.92, "HSE06-D3(BJ)": 2.64, "rev-vdW-DF2": 2.5, "RPBE": 2.52, "ωB97M-V": 2.91}, {"member": "diamond, at the two atoms of one dimer (C–H and C–H)", "note": "Its own record lists a doubt. Its saddle is very loose, or another motion's. The program warned of one of its states in rev-vdW-DF2, RPBE and ωB97M-V.", "r²SCAN+rVV10": 4.51, "HSE06-D3(BJ)": 4.7, "rev-vdW-DF2": 4.67, "RPBE": 4.5, "ωB97M-V": 5.04}], "agreement": {"margin": 0.03, "all methods but RPBE and ωB97M-V on a cluster and CCSD(T) on a cluster": {"on_each_member's_sign": {"agree": 7, "disagree": 0}, "on_each_pair's_order": {"agree": 16, "disagree": 0, "too_close_to_tell": 5}}, "all methods": {"on_each_member's_sign": {"agree": 7, "disagree": 0}, "on_each_pair's_order": {"agree": 15, "disagree": 0, "too_close_to_tell": 6}}, "HSE06-D3(BJ) against r²SCAN+rVV10": {"on_each_member's_sign": {"agree": 7, "disagree": 0}, "on_each_pair's_order": {"agree": 16, "disagree": 0, "too_close_to_tell": 5}, "mean_difference": 0.0243, "mean_absolute_difference_as_percent_of_the_mean_size": 2.3, "mean_absolute_difference_in_changes_between_members_as_percent_of_their_mean_size": 11.4}, "rev-vdW-DF2 against r²SCAN+rVV10": {"on_each_member's_sign": {"agree": 7, "disagree": 0}, "on_each_pair's_order": {"agree": 17, "disagree": 0, "too_close_to_tell": 4}, "mean_difference": -0.157, "mean_absolute_difference_as_percent_of_the_mean_size": 6.8, "mean_absolute_difference_in_changes_between_members_as_percent_of_their_mean_size": 17.0}, "ωB97M-V against r²SCAN+rVV10": {"on_each_member's_sign": {"agree": 3, "disagree": 0}, "on_each_pair's_order": {"agree": 2, "disagree": 0, "too_close_to_tell": 1}, "mean_difference": 0.337, "mean_absolute_difference_as_percent_of_the_mean_size": 10.3, "mean_absolute_difference_in_changes_between_members_as_percent_of_their_mean_size": 16.2}, "RPBE against r²SCAN+rVV10": {"on_each_member's_sign": {"agree": 7, "disagree": 0}, "on_each_pair's_order": {"agree": 17, "disagree": 0, "too_close_to_tell": 4}, "mean_difference": -0.157, "mean_absolute_difference_as_percent_of_the_mean_size": 5.3, "mean_absolute_difference_in_changes_between_members_as_percent_of_their_mean_size": 8.7}, "ωB97M-V on a cluster against r²SCAN+rVV10": {"on_each_member's_sign": {"agree": 3, "disagree": 0}, "on_each_pair's_order": {"agree": 2, "disagree": 0, "too_close_to_tell": 1}, "mean_difference": 0.253, "mean_absolute_difference_as_percent_of_the_mean_size": 10.2, "mean_absolute_difference_in_changes_between_members_as_percent_of_their_mean_size": 40.0}, "CCSD(T) on a cluster against r²SCAN+rVV10": {"on_each_member's_sign": {"agree": 3, "disagree": 0}, "on_each_pair's_order": {"agree": 0, "disagree": 0, "too_close_to_tell": 3}, "mean_difference": 0.227, "mean_absolute_difference_as_percent_of_the_mean_size": 8.5, "mean_absolute_difference_in_changes_between_members_as_percent_of_their_mean_size": null}}}, {"quantity": "the largest rise on the whole way from the reactants to the products, any desorption included, in eV", "methods_and_checks": [{"for": ["3C-SiC, at the two atoms of one dimer (Si–H and Si–H)"], "about": "Plane-wave PAW DFT on slabs in the DFT code, with no zero-point terms. A learned potential proposed the structures, r²SCAN+rVV10 converged them, and any other method is a single point on those. This sort of step missed our check against measurements. Against 6 measured barriers to the desorption of H₂ from Si, Ge and diamond, and of HCl and HBr from Ge, with zero-point terms added and the lowest of our mechanisms for each, r²SCAN+rVV10 was off by 0.33 eV on average (15% of their mean size), and too high in 4. On the same structures the error was 0.34 eV (15%) in HSE06-D3(BJ), 0.43 eV (19%) in rev-vdW-DF2, 0.49 eV (21%) in RPBE. Of 8 differences over 0.3 eV between those cases, r²SCAN+rVV10 had the right sign in 8, and was off by 0.63 eV (39%) on average. Most of the references rest on desorption peaks with an assumed prefactor, and are uncertain by about 15%. The largest misses, on diamond, are each for one mechanism. RPBE has no dispersion term, so can put a state that dispersion binds, as it does a large adsorbed molecule, far too high. The methods' agreement is therefore also counted without it."}, {"for": ["Ge, at the two atoms of one dimer (Ge–H and Ge–H)", "Si, at the two atoms of one dimer (Si–H and Si–H)", "Si₀.₂₅Ge₀.₇₅, at the two atoms of one dimer (Si–H and Si–H)", "Si₀.₅Ge₀.₅, at the two atoms of one dimer (Si–H and Si–H)", "Si₀.₇₅Ge₀.₂₅, at the two atoms of one dimer (Si–H and Si–H)", "diamond, at the two atoms of one dimer (C–H and C–H)"], "about": "Plane-wave PAW DFT on slabs in the DFT code, with no zero-point terms. A learned potential proposed the structures, r²SCAN+rVV10 converged them, and any other method is a single point on those. This sort of step missed our check against measurements. Against 6 measured barriers to the desorption of H₂ from Si, Ge and diamond, and of HCl and HBr from Ge, with zero-point terms added and the lowest of our mechanisms for each, r²SCAN+rVV10 was off by 0.33 eV on average (15% of their mean size), and too high in 4. On the same structures the error was 0.34 eV (15%) in HSE06-D3(BJ), 0.43 eV (19%) in rev-vdW-DF2, 0.49 eV (21%) in RPBE. Of 8 differences over 0.3 eV between those cases, r²SCAN+rVV10 had the right sign in 8, and was off by 0.63 eV (39%) on average. Most of the references rest on desorption peaks with an assumed prefactor, and are uncertain by about 15%. The largest misses, on diamond, are each for one mechanism. RPBE has no dispersion term, so can put a state that dispersion binds, as it does a large adsorbed molecule, far too high. The methods' agreement is therefore also counted without it. A value “on a cluster” is a hybrid's on the slab, corrected to the named method on a cluster that is cut from it, and so isn't independent of that hybrid's."}], "members": [{"member": "3C-SiC, at the two atoms of one dimer (Si–H and Si–H)", "note": "Its own record lists a doubt.", "r²SCAN+rVV10": 3.51, "HSE06-D3(BJ)": 3.58, "rev-vdW-DF2": 3.31, "RPBE": 3.32}, {"member": "Ge, at the two atoms of one dimer (Ge–H and Ge–H)", "r²SCAN+rVV10": 2.14, "HSE06-D3(BJ)": 2.2, "rev-vdW-DF2": 1.83, "RPBE": 1.91, "ωB97M-V on a cluster": 2.53}, {"member": "Si, at the two atoms of one dimer (Si–H and Si–H)", "r²SCAN+rVV10": 2.69, "CCSD(T) on a cluster": 2.88, "HSE06-D3(BJ)": 2.65, "rev-vdW-DF2": 2.52, "RPBE": 2.54, "ωB97M-V on a cluster": 2.86}, {"member": "Si₀.₂₅Ge₀.₇₅, at the two atoms of one dimer (Si–H and Si–H)", "r²SCAN+rVV10": 2.64, "HSE06-D3(BJ)": 2.61, "rev-vdW-DF2": 2.43, "RPBE": 2.45, "ωB97M-V on a cluster": 2.84}, {"member": "Si₀.₅Ge₀.₅, at the two atoms of one dimer (Si–H and Si–H)", "r²SCAN+rVV10": 2.66, "CCSD(T) on a cluster": 2.91, "HSE06-D3(BJ)": 2.62, "rev-vdW-DF2": 2.47, "RPBE": 2.49, "ωB97M-V": 2.91}, {"member": "Si₀.₇₅Ge₀.₂₅, at the two atoms of one dimer (Si–H and Si–H)", "r²SCAN+rVV10": 2.68, "CCSD(T) on a cluster": 2.92, "HSE06-D3(BJ)": 2.64, "rev-vdW-DF2": 2.5, "RPBE": 2.52, "ωB97M-V": 2.91}, {"member": "diamond, at the two atoms of one dimer (C–H and C–H)", "note": "Its own record lists a doubt. Its saddle is very loose, or another motion's. The program warned of one of its states in rev-vdW-DF2, RPBE and ωB97M-V.", "r²SCAN+rVV10": 4.51, "HSE06-D3(BJ)": 4.7, "rev-vdW-DF2": 4.67, "RPBE": 4.5, "ωB97M-V": 5.04}], "agreement": {"margin": 0.03, "all methods but RPBE and ωB97M-V on a cluster and CCSD(T) on a cluster": {"on_each_member's_sign": {"agree": 7, "disagree": 0}, "on_each_pair's_order": {"agree": 16, "disagree": 0, "too_close_to_tell": 5}}, "all methods": {"on_each_member's_sign": {"agree": 7, "disagree": 0}, "on_each_pair's_order": {"agree": 15, "disagree": 0, "too_close_to_tell": 6}}, "HSE06-D3(BJ) against r²SCAN+rVV10": {"on_each_member's_sign": {"agree": 7, "disagree": 0}, "on_each_pair's_order": {"agree": 16, "disagree": 0, "too_close_to_tell": 5}, "mean_difference": 0.0243, "mean_absolute_difference_as_percent_of_the_mean_size": 2.3, "mean_absolute_difference_in_changes_between_members_as_percent_of_their_mean_size": 11.4}, "rev-vdW-DF2 against r²SCAN+rVV10": {"on_each_member's_sign": {"agree": 7, "disagree": 0}, "on_each_pair's_order": {"agree": 17, "disagree": 0, "too_close_to_tell": 4}, "mean_difference": -0.157, "mean_absolute_difference_as_percent_of_the_mean_size": 6.8, "mean_absolute_difference_in_changes_between_members_as_percent_of_their_mean_size": 17.0}, "ωB97M-V against r²SCAN+rVV10": {"on_each_member's_sign": {"agree": 3, "disagree": 0}, "on_each_pair's_order": {"agree": 2, "disagree": 0, "too_close_to_tell": 1}, "mean_difference": 0.337, "mean_absolute_difference_as_percent_of_the_mean_size": 10.3, "mean_absolute_difference_in_changes_between_members_as_percent_of_their_mean_size": 16.2}, "RPBE against r²SCAN+rVV10": {"on_each_member's_sign": {"agree": 7, "disagree": 0}, "on_each_pair's_order": {"agree": 17, "disagree": 0, "too_close_to_tell": 4}, "mean_difference": -0.157, "mean_absolute_difference_as_percent_of_the_mean_size": 5.3, "mean_absolute_difference_in_changes_between_members_as_percent_of_their_mean_size": 8.7}, "ωB97M-V on a cluster against r²SCAN+rVV10": {"on_each_member's_sign": {"agree": 3, "disagree": 0}, "on_each_pair's_order": {"agree": 2, "disagree": 0, "too_close_to_tell": 1}, "mean_difference": 0.253, "mean_absolute_difference_as_percent_of_the_mean_size": 10.2, "mean_absolute_difference_in_changes_between_members_as_percent_of_their_mean_size": 40.0}, "CCSD(T) on a cluster against r²SCAN+rVV10": {"on_each_member's_sign": {"agree": 3, "disagree": 0}, "on_each_pair's_order": {"agree": 0, "disagree": 0, "too_close_to_tell": 3}, "mean_difference": 0.227, "mean_absolute_difference_as_percent_of_the_mean_size": 8.5, "mean_absolute_difference_in_changes_between_members_as_percent_of_their_mean_size": null}}}, {"quantity": "the reaction energy, in eV", "methods_and_checks": [{"for": ["3C-SiC, at the two atoms of one dimer (Si–H and Si–H)"], "about": "Plane-wave PAW DFT on slabs in the DFT code, with no zero-point terms. A learned potential proposed the structures, r²SCAN+rVV10 converged them, and any other method is a single point on those. This sort of step missed our check against measurements. Against 6 measured barriers to the desorption of H₂ from Si, Ge and diamond, and of HCl and HBr from Ge, with zero-point terms added and the lowest of our mechanisms for each, r²SCAN+rVV10 was off by 0.33 eV on average (15% of their mean size), and too high in 4. On the same structures the error was 0.34 eV (15%) in HSE06-D3(BJ), 0.43 eV (19%) in rev-vdW-DF2, 0.49 eV (21%) in RPBE. Of 8 differences over 0.3 eV between those cases, r²SCAN+rVV10 had the right sign in 8, and was off by 0.63 eV (39%) on average. Most of the references rest on desorption peaks with an assumed prefactor, and are uncertain by about 15%. The largest misses, on diamond, are each for one mechanism. RPBE has no dispersion term, so can put a state that dispersion binds, as it does a large adsorbed molecule, far too high. The methods' agreement is therefore also counted without it."}, {"for": ["Ge, at the two atoms of one dimer (Ge–H and Ge–H)", "Si, at the two atoms of one dimer (Si–H and Si–H)", "Si₀.₂₅Ge₀.₇₅, at the two atoms of one dimer (Si–H and Si–H)", "Si₀.₅Ge₀.₅, at the two atoms of one dimer (Si–H and Si–H)", "Si₀.₇₅Ge₀.₂₅, at the two atoms of one dimer (Si–H and Si–H)", "diamond, at the two atoms of one dimer (C–H and C–H)"], "about": "Plane-wave PAW DFT on slabs in the DFT code, with no zero-point terms. A learned potential proposed the structures, r²SCAN+rVV10 converged them, and any other method is a single point on those. This sort of step missed our check against measurements. Against 6 measured barriers to the desorption of H₂ from Si, Ge and diamond, and of HCl and HBr from Ge, with zero-point terms added and the lowest of our mechanisms for each, r²SCAN+rVV10 was off by 0.33 eV on average (15% of their mean size), and too high in 4. On the same structures the error was 0.34 eV (15%) in HSE06-D3(BJ), 0.43 eV (19%) in rev-vdW-DF2, 0.49 eV (21%) in RPBE. Of 8 differences over 0.3 eV between those cases, r²SCAN+rVV10 had the right sign in 8, and was off by 0.63 eV (39%) on average. Most of the references rest on desorption peaks with an assumed prefactor, and are uncertain by about 15%. The largest misses, on diamond, are each for one mechanism. RPBE has no dispersion term, so can put a state that dispersion binds, as it does a large adsorbed molecule, far too high. The methods' agreement is therefore also counted without it. A value “on a cluster” is a hybrid's on the slab, corrected to the named method on a cluster that is cut from it, and so isn't independent of that hybrid's."}], "members": [{"member": "3C-SiC, at the two atoms of one dimer (Si–H and Si–H)", "note": "Its own record lists a doubt.", "r²SCAN+rVV10": 3.16, "HSE06-D3(BJ)": 3.28, "rev-vdW-DF2": 2.83, "RPBE": 2.64}, {"member": "Ge, at the two atoms of one dimer (Ge–H and Ge–H)", "r²SCAN+rVV10": 1.41, "HSE06-D3(BJ)": 1.4, "rev-vdW-DF2": 0.97, "RPBE": 0.86, "ωB97M-V on a cluster": 1.51}, {"member": "Si, at the two atoms of one dimer (Si–H and Si–H)", "r²SCAN+rVV10": 2.23, "CCSD(T) on a cluster": 2.19, "HSE06-D3(BJ)": 2.2, "rev-vdW-DF2": 1.97, "RPBE": 1.85, "ωB97M-V on a cluster": 2.31}, {"member": "Si₀.₂₅Ge₀.₇₅, at the two atoms of one dimer (Si–H and Si–H)", "r²SCAN+rVV10": 2.16, "HSE06-D3(BJ)": 2.13, "rev-vdW-DF2": 1.84, "RPBE": 1.74, "ωB97M-V on a cluster": 2.27}, {"member": "Si₀.₅Ge₀.₅, at the two atoms of one dimer (Si–H and Si–H)", "r²SCAN+rVV10": 2.16, "CCSD(T) on a cluster": 2.22, "HSE06-D3(BJ)": 2.13, "rev-vdW-DF2": 1.86, "RPBE": 1.75, "ωB97M-V": 2.35}, {"member": "Si₀.₇₅Ge₀.₂₅, at the two atoms of one dimer (Si–H and Si–H)", "r²SCAN+rVV10": 2.18, "CCSD(T) on a cluster": 2.23, "HSE06-D3(BJ)": 2.15, "rev-vdW-DF2": 1.91, "RPBE": 1.8, "ωB97M-V": 2.35}, {"member": "diamond, at the two atoms of one dimer (C–H and C–H)", "note": "Its own record lists a doubt.", "r²SCAN+rVV10": 3.82, "CCSD(T) on a cluster": 3.75, "HSE06-D3(BJ)": 3.98, "rev-vdW-DF2": 3.57, "RPBE": 3.36, "ωB97M-V": 3.94}], "agreement": {"margin": 0.03, "all methods but RPBE and ωB97M-V on a cluster and CCSD(T) on a cluster": {"on_each_member's_sign": {"agree": 7, "disagree": 0}, "on_each_pair's_order": {"agree": 18, "disagree": 0, "too_close_to_tell": 3}}, "all methods": {"on_each_member's_sign": {"agree": 7, "disagree": 0}, "on_each_pair's_order": {"agree": 16, "disagree": 1, "too_close_to_tell": 4}}, "HSE06-D3(BJ) against r²SCAN+rVV10": {"on_each_member's_sign": {"agree": 7, "disagree": 0}, "on_each_pair's_order": {"agree": 18, "disagree": 0, "too_close_to_tell": 3}, "mean_difference": 0.0214, "mean_absolute_difference_as_percent_of_the_mean_size": 2.4, "mean_absolute_difference_in_changes_between_members_as_percent_of_their_mean_size": 9.6}, "rev-vdW-DF2 against r²SCAN+rVV10": {"on_each_member's_sign": {"agree": 7, "disagree": 0}, "on_each_pair's_order": {"agree": 18, "disagree": 0, "too_close_to_tell": 3}, "mean_difference": -0.31, "mean_absolute_difference_as_percent_of_the_mean_size": 12.7, "mean_absolute_difference_in_changes_between_members_as_percent_of_their_mean_size": 8.2}, "ωB97M-V against r²SCAN+rVV10": {"on_each_member's_sign": {"agree": 3, "disagree": 0}, "on_each_pair's_order": {"agree": 2, "disagree": 0, "too_close_to_tell": 1}, "mean_difference": 0.16, "mean_absolute_difference_as_percent_of_the_mean_size": 5.9, "mean_absolute_difference_in_changes_between_members_as_percent_of_their_mean_size": 4.2}, "RPBE against r²SCAN+rVV10": {"on_each_member's_sign": {"agree": 7, "disagree": 0}, "on_each_pair's_order": {"agree": 18, "disagree": 0, "too_close_to_tell": 3}, "mean_difference": -0.446, "mean_absolute_difference_as_percent_of_the_mean_size": 18.2, "mean_absolute_difference_in_changes_between_members_as_percent_of_their_mean_size": 9.0}, "CCSD(T) on a cluster against r²SCAN+rVV10": {"on_each_member's_sign": {"agree": 4, "disagree": 0}, "on_each_pair's_order": {"agree": 3, "disagree": 1, "too_close_to_tell": 2}, "mean_difference": 0.0, "mean_absolute_difference_as_percent_of_the_mean_size": 2.1, "mean_absolute_difference_in_changes_between_members_as_percent_of_their_mean_size": 9.5}, "ωB97M-V on a cluster against r²SCAN+rVV10": {"on_each_member's_sign": {"agree": 3, "disagree": 0}, "on_each_pair's_order": {"agree": 3, "disagree": 0}, "mean_difference": 0.0967, "mean_absolute_difference_as_percent_of_the_mean_size": 5.0, "mean_absolute_difference_in_changes_between_members_as_percent_of_their_mean_size": 3.7}}}]}